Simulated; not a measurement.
{"material": "amorphous SiO₂/largely crystalline HfO₂ with an oxide layer of 50% Ca and 50% Sm", "family": "dipole layers between amorphous silica and largely crystalline hafnia", "design": {"dopant": "Sm", "codopant": "Ca", "share": 50}, "added_cations_1e14_per_cm2": {"Ca": 3.63, "Sm": 3.63}, "method": "Learned potentials made this structure. NEP89 quenched the two films, and PET-MAD relaxed them, and then, with every mass set to 25 u, melted the middle of the stack at 5000 K, held it at 3200 K for 4.5 ps, cooled it to 1400 K in 9 ps and then to 100 K, and relaxed it. r²SCAN in our DFT code at 500 eV (PAW, Γ point, dipole correction) then relaxed it for up to 12 steps, towards 0.12 eV/Å. Atoms tagged 0 stayed where the potentials put them, and those tagged 2 moved as one body. The undoped stacks' and crystalline oxides' values were calculated beforehand in our DFT code, with the same PAW files. A threshold shift is the vacuum step of a blank, which is the same stack with a layer of HfO₂, less this stack's. The learned potential is poor for open 4f shells, so it melted Y in place of Sm, and only the DFT relaxation tells the two apart. There Sm is trivalent, with its 4f electrons held in the core, so their levels are left out of the gap.", "check_against_measurements": "This method missed its check: for six elements, differences between mean shifts were 0.32 V off, where 0.25 was allowed and predicting no change gives 0.44. That supports a large change's direction, and not its size. The other quantities are unchecked. No measured shift was compared for Ca. No measured shift was compared for Sm.", "limits": "There is no silicon channel, gate metal or fixed charge, and the layer was put at the interface by hand. The potentials have no explicit long-range electrostatics. PET-MAD's energies favour large dipoles more than r²SCAN's do, so it probably exaggerates differences between layers. The slab's free faces can set its gap. The melt's height is fixed by an assumed volume for each oxide, which the added thickness mostly repeats.", "note": "This is one small glass. Its step scatters from glass to glass by 0.6 to 1.2 V, depending on the layer, so only the mean of many is a prediction. A state's shares are as our DFT code divides it among the atoms, and another division would give other shares.", "caution": "Some of these results are doubtful; see the notes after them.", "zero_of_the_shifts": "The blank only adds HfO₂ to HfO₂, which should shift nothing, yet its vacuum step lies 0.26 ± 0.05 V from that of the stack with no layer, for an unknown cause. So the zero of these shifts is unsure by about that much, and those from the blank were mostly more negative than the measured ones.", "threshold_shift_of_all_cells_V": {"mean": -0.645, "standard_error": 0.078, "cells": 128, "mean_from_the_stack_with_no_layer": -0.38}, "r2SCAN": {"vacuum_step_hafnia_less_silica_eV": -1.328, "slab_gap_eV": 4.161, "highest_filled_state_shares": {"O": 0.95, "Si": 0.01, "Hf": 0.02, "Sm": 0.02, "Ca": 0.01}, "lowest_empty_state_shares": {"O": 0.54, "Si": 0.01, "Hf": 0.1, "Sm": 0.09, "Ca": 0.26}, "threshold_shift_V": 0.594, "largest_force_left_eV_per_angstrom": 0.062, "dopants": {"Ca": {"effective_coordination_number": 4.43, "oxygen_bond_angstrom": 2.309, "share_of_its_oxygens_on_Si": 0.31, "share_of_its_oxygens_on_Hf": 0.81}, "Sm": {"effective_coordination_number": 5.25, "oxygen_bond_angstrom": 2.329, "share_of_its_oxygens_on_Si": 0.36, "share_of_its_oxygens_on_Hf": 0.57}}, "Si_O_Si_bridges": 44, "oxygens_on_one_Si": 8, "O_O_bonds": 0}, "structure_from_the_learned_potentials": {"cell_angstrom": [10.5, 10.5, 29.0], "elements": "O O Si O O O O O O O Si O O O Si Si O O Si Si O O Si Si O O Si O Si Si O Si Si Si Si Si O Si Si O Si O Si O O O O O Si O O O O O O Si O O O O O O O Si O O Si O O O O O O Hf Hf Hf O O O Hf O O O O O Hf O O O Hf Hf Hf O O O Hf O O O O O Hf O O O O O O O Hf O O O O Hf O Hf O O Hf Hf O O O Hf O O O O O Hf O Hf Hf Hf Hf O Hf O O O Hf O Hf Sm O O O Sm O Ca Ca O Ca O O Sm O O O Ca Sm", "tags": "101000101101001011110110100000111000111111111010111100001000001000010111221122212111221111121222212112122121221211111212211122222221111211122221111111111111111111", "positions_angstrom": [[8.847, 9.099, 10.053], [10.096, 2.97, 6.141], [0.316, 0.805, 13.198], [10.276, 7.886, 8.265], [8.275, 9.634, 7.621], [0.673, 5.413, 7.383], [9.696, 3.818, 10.984], [6.567, 9.819, 5.476], [1.148, 6.337, 9.858], [0.536, 2.196, 12.403], [7.968, 6.648, 6.49], [3.917, 3.854, 13.307], [10.433, 0.871, 7.686], [6.603, 4.826, 8.482], [6.958, 6.76, 12.016], [10.237, 1.318, 6.131], [5.642, 6.228, 12.898], [8.181, 7.303, 16.08], [5.638, 0.401, 12.804], [2.023, 5.313, 10.751], [8.426, 7.992, 5.634], [3.507, 2.284, 11.227], [4.637, 3.114, 12.072], [3.906, 7.888, 8.04], [4.03, 8.2, 12.204], [9.047, 0.356, 5.507], [1.273, 0.52, 8.517], [5.052, 3.951, 6.661], [8.095, 9.594, 6.008], [8.754, 8.41, 8.573], [7.478, 3.032, 10.005], [4.95, 8.769, 10.943], [3.1, 2.682, 9.724], [2.573, 0.771, 5.977], [4.541, 2.48, 7.112], [5.128, 10.182, 6.142], [5.174, 10.313, 11.312], [10.498, 3.726, 12.348], [9.866, 10.307, 10.51], [7.395, 5.59, 10.964], [6.662, 4.423, 10.079], [6.334, 7.93, 11.047], [4.072, 6.597, 12.658], [2.519, 4.189, 9.714], [3.36, 5.965, 11.365], [2.347, 10.496, 7.413], [5.694, 2.034, 12.654], [4.578, 6.407, 7.892], [9.068, 2.868, 9.859], [1.252, 4.787, 12.121], [5.324, 4.077, 10.935], [9.354, 1.293, 10.09], [7.896, 7.128, 8.059], [5.435, 1.147, 6.823], [3.135, 2.264, 6.315], [9.962, 4.317, 7.104], [7.053, 10.3, 13.213], [4.354, 2.448, 8.718], [2.32, 7.533, 7.802], [6.473, 6.124, 6.133], [8.878, 5.3, 6.38], [1.109, 0.936, 5.296], [4.187, 8.496, 9.538], [0.96, 6.769, 8.277], [9.624, 3.639, 8.55], [4.681, 8.892, 7.027], [5.628, 5.337, 7.284], [1.845, 1.828, 9.224], [3.78, 10.468, 5.217], [10.11, 10.259, 12.118], [9.62, 4.201, 13.604], [0.792, 10.051, 9.726], [5.76, 5.673, 21.772], [7.015, 2.171, 23.353], [8.604, 4.015, 18.432], [5.984, 2.199, 19.626], [8.483, 5.675, 21.959], [5.76, 2.172, 21.771], [5.723, 0.422, 23.728], [3.412, 0.514, 18.245], [5.721, 7.428, 23.728], [1.909, 3.855, 19.857], [2.162, 2.227, 17.96], [4.923, 5.485, 17.96], [0.468, 3.924, 23.72], [9.599, 7.424, 22.246], [3.684, 3.975, 16.156], [5.033, 7.409, 20.063], [8.734, 10.341, 16.547], [2.531, 4.613, 14.727], [8.494, 0.54, 18.39], [7.017, 9.17, 23.353], [7.058, 0.492, 19.874], [3.235, 2.174, 21.968], [5.763, 9.169, 21.77], [9.597, 3.924, 22.245], [0.469, 0.423, 23.721], [7.146, 3.912, 19.907], [8.485, 9.173, 21.96], [4.702, 2.093, 18.049], [1.588, 2.862, 14.8], [4.347, 7.426, 22.258], [7.614, 8.904, 18.662], [8.164, 7.422, 23.776], [2.909, 3.924, 23.78], [9.961, 2.274, 17.91], [5.721, 3.926, 23.728], [2.643, 10.322, 16.479], [8.162, 3.924, 23.772], [1.76, 9.172, 23.353], [9.893, 3.847, 20.061], [0.467, 7.424, 23.721], [4.559, 0.464, 20.129], [7.441, 2.232, 18.122], [5.923, 5.541, 19.688], [10.377, 8.467, 14.733], [0.784, 2.187, 19.524], [0.511, 5.668, 21.764], [8.384, 4.307, 16.374], [1.761, 5.671, 23.352], [7.016, 5.674, 23.353], [9.775, 7.48, 20.086], [1.855, 0.223, 19.502], [0.789, 5.295, 15.414], [9.598, 0.424, 22.247], [3.232, 9.176, 21.967], [2.908, 0.424, 23.783], [3.233, 5.675, 21.966], [0.507, 2.172, 21.766], [8.164, 0.422, 23.775], [4.349, 0.424, 22.259], [9.847, 0.416, 19.967], [8.876, 7.453, 18.014], [0.695, 9.036, 19.728], [5.878, 9.31, 19.66], [4.349, 3.926, 22.256], [3.241, 6.574, 14.042], [3.368, 3.92, 18.215], [4.629, 9.333, 18.11], [0.51, 9.169, 21.765], [8.481, 2.173, 21.959], [1.762, 2.173, 23.352], [2.907, 7.424, 23.781], [0.896, 5.652, 19.589], [9.638, 6.372, 14.618], [4.59, 3.922, 20.046], [9.807, 0.99, 14.479], [7.472, 5.968, 18.454], [0.479, 10.084, 16.001], [1.628, 0.169, 13.874], [2.999, 9.008, 14.09], [6.549, 5.554, 16.3], [2.229, 5.558, 18.059], [3.384, 1.628, 15.018], [1.928, 7.504, 19.786], [4.546, 0.048, 13.946], [10.101, 3.155, 15.538], [9.99, 5.665, 18.153], [0.019, 8.782, 17.848], [8.074, 7.2, 13.097], [3.536, 7.328, 18.246], [8.306, 9.345, 14.556]]}, "structure_after_r2SCAN": {"cell_angstrom": [10.5, 10.5, 29.0], "elements": "O O Si O O O O O O O Si O O O Si Si O O Si Si O O Si Si O O Si O Si Si O Si Si Si Si Si O Si Si O Si O Si O O O O O Si O O O O O O Si O O O O O O O Si O O Si O O O O O O Hf Hf Hf O O O Hf O O O O O Hf O O O Hf Hf Hf O O O Hf O O O O O Hf O O O O O O O Hf O O O O Hf O Hf O O Hf Hf O O O Hf O O O O O Hf O Hf Hf Hf Hf O Hf O O O Hf O Hf Sm O O O Sm O Ca Ca O Ca O O Sm O O O Ca Sm", "tags": "101000101101001011110110100000111000111111111010111100001000001000010111221122212111221111121222212112122121221211111212211122222221111211122221111111111111111111", "positions_angstrom": [[8.848, 9.087, 10.053], [10.096, 2.97, 6.141], [0.513, 0.75, 13.078], [10.276, 7.886, 8.265], [8.275, 9.634, 7.621], [0.673, 5.413, 7.383], [9.798, 3.789, 10.941], [6.567, 9.819, 5.476], [1.153, 6.338, 9.859], [0.689, 2.14, 12.276], [7.968, 6.648, 6.49], [4.052, 3.906, 13.228], [10.433, 0.871, 7.686], [6.603, 4.826, 8.482], [7.015, 6.804, 11.908], [10.237, 1.318, 6.131], [5.721, 6.265, 12.807], [8.232, 7.281, 15.992], [5.845, 0.47, 12.624], [2.069, 5.336, 10.733], [8.426, 7.992, 5.634], [3.551, 2.305, 11.21], [4.715, 3.155, 11.98], [3.906, 7.888, 8.04], [4.141, 8.249, 12.185], [9.047, 0.356, 5.507], [1.273, 0.52, 8.517], [5.052, 3.951, 6.661], [8.095, 9.594, 6.008], [8.754, 8.41, 8.573], [7.516, 3.041, 10.028], [4.998, 8.808, 10.88], [3.102, 2.685, 9.715], [2.573, 0.771, 5.977], [4.541, 2.48, 7.112], [5.128, 10.182, 6.142], [5.238, 10.36, 11.196], [10.617, 3.655, 12.288], [9.882, 10.282, 10.492], [7.482, 5.607, 10.907], [6.718, 4.441, 10.056], [6.372, 7.944, 10.918], [4.151, 6.644, 12.61], [2.555, 4.204, 9.701], [3.386, 6.034, 11.338], [2.347, 10.496, 7.413], [5.811, 2.105, 12.521], [4.578, 6.407, 7.892], [9.099, 2.848, 9.856], [1.342, 4.763, 12.108], [5.343, 4.149, 10.854], [9.365, 1.269, 10.086], [7.896, 7.128, 8.059], [5.435, 1.147, 6.823], [3.135, 2.264, 6.315], [9.962, 4.317, 7.104], [7.331, 10.459, 12.827], [4.354, 2.448, 8.718], [2.32, 7.533, 7.802], [6.473, 6.124, 6.133], [8.878, 5.3, 6.38], [1.109, 0.936, 5.296], [4.169, 8.517, 9.523], [0.96, 6.769, 8.277], [9.624, 3.639, 8.55], [4.681, 8.892, 7.027], [5.628, 5.337, 7.284], [1.843, 1.827, 9.235], [3.78, 10.468, 5.217], [10.204, 10.202, 12.08], [9.711, 4.087, 13.531], [0.799, 10.027, 9.698], [5.875, 5.642, 21.626], [7.13, 2.14, 23.208], [8.684, 4.017, 18.327], [6.093, 2.18, 19.481], [8.598, 5.644, 21.813], [5.875, 2.14, 21.625], [5.838, 0.391, 23.582], [3.562, 0.491, 18.092], [5.836, 7.396, 23.582], [2.014, 3.818, 19.703], [2.262, 2.191, 17.791], [5.025, 5.46, 17.821], [0.583, 3.892, 23.574], [9.714, 7.392, 22.1], [3.829, 3.956, 16.031], [5.124, 7.384, 19.916], [8.832, 10.363, 16.433], [2.656, 4.605, 14.631], [8.604, 0.529, 18.273], [7.132, 9.138, 23.208], [7.16, 0.477, 19.738], [3.35, 2.143, 21.822], [5.878, 9.137, 21.624], [9.712, 3.892, 22.1], [0.584, 0.391, 23.575], [7.237, 3.892, 19.791], [8.6, 9.141, 21.814], [4.817, 2.077, 17.891], [1.792, 2.82, 14.636], [4.462, 7.395, 22.112], [7.736, 8.88, 18.564], [8.279, 7.39, 23.63], [3.024, 3.892, 23.634], [10.06, 2.214, 17.826], [5.836, 3.894, 23.583], [2.916, 10.29, 16.287], [8.277, 3.892, 23.626], [1.874, 9.141, 23.207], [10.003, 3.825, 19.923], [0.582, 7.392, 23.575], [4.662, 0.439, 19.974], [7.547, 2.226, 17.995], [6.008, 5.519, 19.552], [10.515, 8.422, 14.623], [0.9, 2.142, 19.39], [0.626, 5.636, 21.618], [8.474, 4.312, 16.274], [1.876, 5.64, 23.206], [7.131, 5.642, 23.207], [9.89, 7.437, 19.954], [1.96, 0.163, 19.289], [0.919, 5.215, 15.347], [9.713, 0.393, 22.102], [3.347, 9.144, 21.822], [3.023, 0.393, 23.637], [3.348, 5.644, 21.82], [0.622, 2.14, 21.62], [8.279, 0.391, 23.629], [4.464, 0.393, 22.113], [9.968, 0.376, 19.847], [8.966, 7.427, 17.894], [0.808, 8.991, 19.593], [5.996, 9.281, 19.522], [4.464, 3.894, 22.11], [3.378, 6.603, 14.026], [3.47, 3.892, 18.081], [4.773, 9.303, 17.962], [0.624, 9.137, 21.62], [8.596, 2.141, 21.813], [1.876, 2.142, 23.206], [3.022, 7.392, 23.635], [0.999, 5.623, 19.442], [9.708, 6.305, 14.525], [4.687, 3.893, 19.903], [10.006, 0.934, 14.363], [7.576, 5.949, 18.364], [0.657, 10.056, 15.914], [1.843, 0.114, 13.702], [3.309, 9.077, 14.156], [6.623, 5.524, 16.169], [2.338, 5.533, 17.917], [3.649, 1.685, 14.894], [2.049, 7.474, 19.632], [4.894, 0.072, 13.88], [10.263, 3.064, 15.512], [10.093, 5.639, 18.013], [0.113, 8.721, 17.726], [8.129, 7.278, 12.965], [3.646, 7.308, 18.072], [8.423, 9.39, 14.339]]}, "notes_on_the_results": {"known_limit": "Where our DFT code holds a lanthanide's 4f shell in the core, it uses pslibrary's PAW files with an added f projector. That projector was set by agreement with VASP, so a repeat in VASP isn't wholly independent. "}, "run_times": ["melt and quench of 2 cells with the learned potential PET-MAD, 64 runs (162 atoms): 2,143 to 5,808 s each on 4 vCPUs (AMD EPYC, Intel Xeon).", "r²SCAN relaxation in our DFT code, 128 runs (162 atoms): 126 to 911 s each on 16 vCPUs (AMD EPYC, Intel Xeon).", "HSE06 single point in our DFT code, 4 runs (162 atoms): 661 to 1,191 s each on 16 vCPUs (AMD EPYC, Intel Xeon)."]}